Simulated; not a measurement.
{"material": "amorphous Al₀.₅In₀.₅O₁.₀₉N₀.₂₇ on GaN", "family": "amorphous insulators on GaN and silicon carbide", "design": {"channel": "GaN", "host": "In", "guest": "Al", "share": 0.5, "nitrogen": 0.2}, "what": "one periodic stack of amorphous Al₀.₅In₀.₅O₁.₀₉N₀.₂₇ and GaN(0001), with two interfaces", "formula": "Al27Ga120In27H18N136O66", "method": "Quenched from the melt with the learned potential PET-MAD, and partly relaxed in r²SCAN with the channel's inner planes held. The barriers use this stack's line-up, HSE06 edges for the channel, and dielectric-dependent PBE0 edges for the vibrating glass. The channel is two mirrored halves, whose backs are capped with hydrogen and face each other across a gap.", "check_against_measurements": {"summary": "Barriers for holes were compared with 18 photoemission values from three groups, mostly of simple oxides on GaN. A change of insulator within one group's values was 0.63 eV off, against 1.03 eV for predicting no change, but among the metal oxides alone it was hardly better than predicting no change. Barriers for electrons failed the same check (1.6 eV off, no better than no change), and oxynitrides, the interface's own dipole and the other properties are unchecked.", "properties": {"barrier for holes": {"bar": "missed, with an error in a change of 0.63 eV, where 0.5 was allowed and predicting no change gives 1.03", "least_change_taken_as_resolved": "0.65 eV"}}, "failed": {"barrier for electrons": "an error in a change of 1.63 eV, against a bar of 0.50 and 1.60 for predicting no change"}}, "known_limit": "Against 12 measured cases on GaN and SiC, ten of this method's conduction edges were within about 0.8 eV, as often high as low. MgO's was about 3 eV too low, and that of an oxide of Al and Ti 1.5 eV too high. So a change in the barrier for electrons between insulators was no better than predicting none.", "caveats": ["By our own rule, a cell is partly crystallised if its cations' strongest Bragg peak is over half a perfect crystal's. Glassy ones have 0.15 to 0.4 of it, and some lie between.", "The hybrid's gaps of these glasses can miss those of real films by about 2 eV either way. Silica's is 9.9 eV against a measured 8.9 (Afanas'ev and Stesmans, 2000), and MgO's barriers on GaN are 2.3 eV for holes and 0.1 for electrons, against a measured 1.2 and 2.8 (Supardan and colleagues, 2019)."], "against_photoemission": "This very pair wasn't compared. In the check's Al₂O₃ on GaN, the insulator's conduction edge over the channel's valence edge is 0.13 eV above the median of 3 series of measurements (whose values span 0.8 eV), and the barrier for holes is within 0.1 eV of the median of 2 series of measurements (whose values span 0.8 eV). In the check's Al₀.₆₄Ti₀.₃₆O₁.₆₈ on GaN, the insulator's conduction edge over the channel's valence edge is 1.55 eV above one group's measured value, and the barrier for holes is 0.66 eV above one group's measured value. Nitrogen moves the valence edge, and this design may miss by another amount.", "quench_ps": 13.8, "partly_crystallised": false, "strongest_bragg_peak_of_the_cations": 0.283, "barriers_ev": {"electrons": -0.859, "holes": 0.775}, "r2scan_gap_at_one_k_point_ev": 1.156, "largest_force_left_ev_angstrom": 0.125, "structure_from_learned_potential": {"lattice_angstrom": [[9.567, 5.524, 0.0], [-9.567, 5.524, 0.0], [0.0, 0.0, 47.657]], "sites_fractional": [["Ga", 0.9957, 0.4986, 0.5862], ["Ga", 0.1661, 0.8348, 0.5904], ["Ga", 0.9996, 0.0071, 0.5888], ["Ga", 0.1651, 0.3332, 0.5901], ["Ga", 0.3302, 0.6623, 0.5879], ["Ga", 0.3317, 0.1655, 0.5901], ["Ga", 0.5027, 0.4992, 0.5887], ["Ga", 0.6624, 0.8338, 0.5886], ["Ga", 0.496, 0.9991, 0.5888], ["Ga", 0.6667, 0.3345, 0.5899], ["Ga", 0.8313, 0.6682, 0.5866], ["Ga", 0.8336, 0.171, 0.5891], ["N", 0.165, 0.6678, 0.5753], ["N", 0.3301, 0.0005, 0.5755], ["N", 0.1677, 0.1689, 0.5755], ["N", 0.3346, 0.4975, 0.5755], ["N", 0.4944, 0.8314, 0.5749], ["N", 0.499, 0.3308, 0.576], ["N", 0.6639, 0.6672, 0.5745], ["N", 0.8312, 0.0027, 0.5754], ["N", 0.665, 0.1674, 0.576], ["N", 0.8304, 0.5006, 0.5742], ["N", 0.0001, 0.8379, 0.576], ["N", 1.0, 0.3332, 0.5745], ["Ga", 0.1668, 0.6675, 0.5343], ["Ga", 0.3328, 0.0002, 0.5347], ["Ga", 0.1672, 0.1673, 0.5347], ["Ga", 0.3333, 0.4992, 0.5345], ["Ga", 0.4993, 0.8332, 0.5343], ["Ga", 0.4998, 0.3326, 0.5348], ["Ga", 0.6658, 0.6667, 0.534], ["Ga", 0.8332, 0.0005, 0.5345], ["Ga", 0.6666, 0.167, 0.5348], ["Ga", 0.8325, 0.4996, 0.5338], ["Ga", 0.0009, 0.8346, 0.5347], ["Ga", 0.0002, 0.3327, 0.5341], ["N", 0.0, 0.5, 0.5208], ["N", 0.1667, 0.8333, 0.5208], ["N", 0.0, 0.0, 0.5208], ["N", 0.1667, 0.3333, 0.5208], ["N", 0.3333, 0.6667, 0.5208], ["N", 0.3333, 0.1667, 0.5208], ["N", 0.5, 0.5, 0.5208], ["N", 0.6667, 0.8333, 0.5208], ["N", 0.5, 0.0, 0.5208], ["N", 0.6667, 0.3333, 0.5208], ["N", 0.8333, 0.6667, 0.5208], ["N", 0.8333, 0.1667, 0.5208], ["Ga", 0.0, 0.5, 0.4797], ["Ga", 0.1667, 0.8333, 0.4797], ["Ga", 0.0, 0.0, 0.4797], ["Ga", 0.1667, 0.3333, 0.4797], ["Ga", 0.3333, 0.6667, 0.4797], ["Ga", 0.3333, 0.1667, 0.4797], ["Ga", 0.5, 0.5, 0.4797], ["Ga", 0.6667, 0.8333, 0.4797], ["Ga", 0.5, 0.0, 0.4797], ["Ga", 0.6667, 0.3333, 0.4797], ["Ga", 0.8333, 0.6667, 0.4797], ["Ga", 0.8333, 0.1667, 0.4797], ["N", 0.1667, 0.6667, 0.4663], ["N", 0.3333, 1.0, 0.4663], ["N", 0.1667, 0.1667, 0.4663], ["N", 0.3333, 0.5, 0.4663], ["N", 0.5, 0.8333, 0.4663], ["N", 0.5, 0.3333, 0.4663], ["N", 0.6667, 0.6667, 0.4663], ["N", 0.8333, 1.0, 0.4663], ["N", 0.6667, 0.1667, 0.4663], ["N", 0.8333, 0.5, 0.4663], ["N", 0.0, 0.8333, 0.4663], ["N", 1.0, 0.3333, 0.4663], ["Ga", 0.1667, 0.6667, 0.4252], ["Ga", 0.3333, 1.0, 0.4252], ["Ga", 0.1667, 0.1667, 0.4252], ["Ga", 0.3333, 0.5, 0.4252], ["Ga", 0.5, 0.8333, 0.4252], ["Ga", 0.5, 0.3333, 0.4252], ["Ga", 0.6667, 0.6667, 0.4252], ["Ga", 0.8333, 1.0, 0.4252], ["Ga", 0.6667, 0.1667, 0.4252], ["Ga", 0.8333, 0.5, 0.4252], ["Ga", 0.0, 0.8333, 0.4252], ["Ga", 1.0, 0.3333, 0.4252], ["N", 0.0, 0.5, 0.4118], ["N", 0.1667, 0.8333, 0.4118], ["N", 0.0, 0.0, 0.4118], ["N", 0.1667, 0.3333, 0.4118], ["N", 0.3333, 0.6667, 0.4118], ["N", 0.3333, 0.1667, 0.4118], ["N", 0.5, 0.5, 0.4118], ["N", 0.6667, 0.8333, 0.4118], ["N", 0.5, 0.0, 0.4118], ["N", 0.6667, 0.3333, 0.4118], ["N", 0.8333, 0.6667, 0.4118], ["N", 0.8333, 0.1667, 0.4118], ["Ga", 0.0, 0.5, 0.3708], ["Ga", 0.1667, 0.8333, 0.3708], ["Ga", 0.0, 0.0, 0.3708], ["Ga", 0.1667, 0.3333, 0.3708], ["Ga", 0.3333, 0.6667, 0.3708], ["Ga", 0.3333, 0.1667, 0.3708], ["Ga", 0.5, 0.5, 0.3708], ["Ga", 0.6667, 0.8333, 0.3708], ["Ga", 0.5, 0.0, 0.3708], ["Ga", 0.6667, 0.3333, 0.3708], ["Ga", 0.8333, 0.6667, 0.3708], ["Ga", 0.8333, 0.1667, 0.3708], ["N", 0.1667, 0.6667, 0.3573], ["N", 0.3333, 1.0, 0.3573], ["N", 0.1667, 0.1667, 0.3573], ["N", 0.3333, 0.5, 0.3573], ["N", 0.5, 0.8333, 0.3573], ["N", 0.5, 0.3333, 0.3573], ["N", 0.6667, 0.6667, 0.3573], ["N", 0.8333, 1.0, 0.3573], ["N", 0.6667, 0.1667, 0.3573], ["N", 0.8333, 0.5, 0.3573], ["N", 0.0, 0.8333, 0.3573], ["N", 1.0, 0.3333, 0.3573], ["H", 0.3333, 1.0, 0.3359], ["H", 0.1667, 0.1667, 0.3359], ["H", 0.3333, 0.5, 0.3359], ["H", 0.5, 0.8333, 0.3359], ["H", 0.6667, 0.6667, 0.3359], ["H", 0.6667, 0.1667, 0.3359], ["H", 0.8333, 0.5, 0.3359], ["H", 0.0, 0.8333, 0.3359], ["H", 1.0, 0.3333, 0.3359], ["Ga", 0.003, 0.5051, 0.9992], ["Ga", 0.169, 0.8314, 0.0006], ["Ga", 0.9999, 0.9992, 0.9988], ["Ga", 0.1713, 0.3328, 0.9971], ["Ga", 0.338, 0.672, 0.9977], ["Ga", 0.3348, 0.1666, 0.0012], ["Ga", 0.4997, 0.4996, 0.0028], ["Ga", 0.6676, 0.834, 0.001], ["Ga", 0.5023, 0.0014, 0.0016], ["Ga", 0.67, 0.3356, 0.9998], ["Ga", 0.8316, 0.6646, 0.9999], ["Ga", 0.8375, 0.1673, 0.9987], ["N", 0.1703, 0.6663, 0.0131], ["N", 0.3338, 0.9998, 0.0138], ["N", 0.166, 0.1646, 0.0135], ["N", 0.3333, 0.5038, 0.013], ["N", 0.5, 0.8332, 0.0142], ["N", 0.5025, 0.3323, 0.014], ["N", 0.6679, 0.6666, 0.0146], ["N", 0.8363, 0.0017, 0.0133], ["N", 0.6717, 0.1696, 0.0133], ["N", 0.8365, 0.5011, 0.0135], ["N", 0.0001, 0.8318, 0.0126], ["N", 0.0038, 0.3367, 0.0115], ["Ga", 0.1676, 0.6662, 0.0541], ["Ga", 0.3334, 0.0, 0.0547], ["Ga", 0.166, 0.1666, 0.0541], ["Ga", 0.3323, 0.5007, 0.0539], ["Ga", 0.4994, 0.8324, 0.0546], ["Ga", 0.5006, 0.3329, 0.0548], ["Ga", 0.6673, 0.667, 0.0549], ["Ga", 0.8341, 0.0006, 0.0542], ["Ga", 0.6681, 0.1674, 0.0542], ["Ga", 0.834, 0.5002, 0.0543], ["Ga", 0.9998, 0.8334, 0.0539], ["Ga", 0.0009, 0.3338, 0.0533], ["N", 0.0, 0.5, 0.0679], ["N", 0.1667, 0.8333, 0.0679], ["N", 0.0, 0.0, 0.0679], ["N", 0.1667, 0.3333, 0.0679], ["N", 0.3333, 0.6667, 0.0679], ["N", 0.3333, 0.1667, 0.0679], ["N", 0.5, 0.5, 0.0679], ["N", 0.6667, 0.8333, 0.0679], ["N", 0.5, 0.0, 0.0679], ["N", 0.6667, 0.3333, 0.0679], ["N", 0.8333, 0.6667, 0.0679], ["N", 0.8333, 0.1667, 0.0679], ["Ga", 0.0, 0.5, 0.109], ["Ga", 0.1667, 0.8333, 0.109], ["Ga", 0.0, 0.0, 0.109], ["Ga", 0.1667, 0.3333, 0.109], ["Ga", 0.3333, 0.6667, 0.109], ["Ga", 0.3333, 0.1667, 0.109], ["Ga", 0.5, 0.5, 0.109], ["Ga", 0.6667, 0.8333, 0.109], ["Ga", 0.5, 0.0, 0.109], ["Ga", 0.6667, 0.3333, 0.109], ["Ga", 0.8333, 0.6667, 0.109], ["Ga", 0.8333, 0.1667, 0.109], ["N", 0.1667, 0.6667, 0.1224], ["N", 0.3333, 1.0, 0.1224], ["N", 0.1667, 0.1667, 0.1224], ["N", 0.3333, 0.5, 0.1224], ["N", 0.5, 0.8333, 0.1224], ["N", 0.5, 0.3333, 0.1224], ["N", 0.6667, 0.6667, 0.1224], ["N", 0.8333, 1.0, 0.1224], ["N", 0.6667, 0.1667, 0.1224], ["N", 0.8333, 0.5, 0.1224], ["N", 0.0, 0.8333, 0.1224], ["N", 1.0, 0.3333, 0.1224], ["Ga", 0.1667, 0.6667, 0.1635], ["Ga", 0.3333, 1.0, 0.1635], ["Ga", 0.1667, 0.1667, 0.1635], ["Ga", 0.3333, 0.5, 0.1635], ["Ga", 0.5, 0.8333, 0.1635], ["Ga", 0.5, 0.3333, 0.1635], ["Ga", 0.6667, 0.6667, 0.1635], ["Ga", 0.8333, 1.0, 0.1635], ["Ga", 0.6667, 0.1667, 0.1635], ["Ga", 0.8333, 0.5, 0.1635], ["Ga", 0.0, 0.8333, 0.1635], ["Ga", 1.0, 0.3333, 0.1635], ["N", 0.0, 0.5, 0.1769], ["N", 0.1667, 0.8333, 0.1769], ["N", 0.0, 0.0, 0.1769], ["N", 0.1667, 0.3333, 0.1769], ["N", 0.3333, 0.6667, 0.1769], ["N", 0.3333, 0.1667, 0.1769], ["N", 0.5, 0.5, 0.1769], ["N", 0.6667, 0.8333, 0.1769], ["N", 0.5, 0.0, 0.1769], ["N", 0.6667, 0.3333, 0.1769], ["N", 0.8333, 0.6667, 0.1769], ["N", 0.8333, 0.1667, 0.1769], ["Ga", 0.0, 0.5, 0.218], ["Ga", 0.1667, 0.8333, 0.218], ["Ga", 0.0, 0.0, 0.218], ["Ga", 0.1667, 0.3333, 0.218], ["Ga", 0.3333, 0.6667, 0.218], ["Ga", 0.3333, 0.1667, 0.218], ["Ga", 0.5, 0.5, 0.218], ["Ga", 0.6667, 0.8333, 0.218], ["Ga", 0.5, 0.0, 0.218], ["Ga", 0.6667, 0.3333, 0.218], ["Ga", 0.8333, 0.6667, 0.218], ["Ga", 0.8333, 0.1667, 0.218], ["N", 0.1667, 0.6667, 0.2314], ["N", 0.3333, 1.0, 0.2314], ["N", 0.1667, 0.1667, 0.2314], ["N", 0.3333, 0.5, 0.2314], ["N", 0.5, 0.8333, 0.2314], ["N", 0.5, 0.3333, 0.2314], ["N", 0.6667, 0.6667, 0.2314], ["N", 0.8333, 1.0, 0.2314], ["N", 0.6667, 0.1667, 0.2314], ["N", 0.8333, 0.5, 0.2314], ["N", 0.0, 0.8333, 0.2314], ["N", 1.0, 0.3333, 0.2314], ["H", 0.3333, 1.0, 0.2528], ["H", 0.1667, 0.1667, 0.2528], ["H", 0.3333, 0.5, 0.2528], ["H", 0.5, 0.8333, 0.2528], ["H", 0.6667, 0.6667, 0.2528], ["H", 0.6667, 0.1667, 0.2528], ["H", 0.8333, 0.5, 0.2528], ["H", 0.0, 0.8333, 0.2528], ["H", 1.0, 0.3333, 0.2528], ["N", 0.2233, 0.9568, 0.8306], ["O", 0.0489, 0.3101, 0.7206], ["O", 0.0088, 0.5404, 0.959], ["O", 0.5191, 0.0019, 0.9635], ["In", 0.9971, 0.8821, 0.7122], ["Al", 0.3578, 0.3382, 0.9477], ["Al", 0.4207, 0.2056, 0.8938], ["Al", 0.6978, 0.5179, 0.6463], ["O", 0.2588, 0.2639, 0.7378], ["O", 0.6435, 0.2806, 0.817], ["N", 0.833, 0.5051, 0.6708], ["Al", 0.614, 0.0568, 0.881], ["In", 0.1599, 0.0047, 0.6529], ["O", 0.5362, 0.0221, 0.8466], ["O", 0.4488, 0.2495, 0.7828], ["In", 0.4879, 0.5191, 0.8867], ["In", 0.2332, 0.4367, 0.7483], ["Al", 0.0863, 0.9965, 0.817], ["O", 0.9071, 0.9687, 0.8976], ["N", 0.6519, 0.8142, 0.9619], ["O", 0.3455, 0.7199, 0.958], ["O", 0.0932, 0.418, 0.7804], ["O", 0.6348, 0.7912, 0.786], ["N", 0.2515, 0.6136, 0.8334], ["O", 0.2645, 0.3577, 0.8172], ["In", 0.0004, 0.6693, 0.6511], ["O", 0.0273, 0.2757, 0.8946], ["O", 0.6966, 0.346, 0.961], ["N", 0.8047, 0.1268, 0.785], ["O", 0.9612, 0.8334, 0.6706], ["Al", 0.8335, 0.498, 0.9427], ["O", 0.2892, 0.411, 0.873], ["N", 0.6512, 0.8368, 0.6276], ["O", 0.6325, 0.9077, 0.7328], ["O", 0.8402, 0.5816, 0.9104], ["O", 0.8528, 0.3497, 0.9201], ["In", 0.8204, 0.8501, 0.6473], ["O", 0.3229, 0.1668, 0.6296], ["O", 0.665, 0.6237, 0.674], ["In", 0.3204, 0.3306, 0.65], ["O", 0.8408, 0.193, 0.6285], ["In", 0.1329, 0.9544, 0.8717], ["Al", 0.5605, 0.5173, 0.7033], ["N", 0.0768, 0.0982, 0.8496], ["N", 0.4894, 0.8247, 0.6746], ["O", 0.8449, 0.0441, 0.6717], ["O", 0.6289, 0.5461, 0.7882], ["In", 0.8146, 0.9784, 0.9366], ["O", 0.998, 0.3515, 0.6687], ["O", 0.9563, 0.4852, 0.7225], ["N", 0.804, 0.1572, 0.8662], ["O", 0.4034, 0.4613, 0.6836], ["O", 0.4161, 0.9319, 0.7898], ["In", 0.7238, 0.7222, 0.8176], ["O", 0.4321, 0.3422, 0.9143], ["In", 0.5021, 0.6588, 0.6522], ["O", 0.1837, 0.5538, 0.9168], ["Al", 0.3318, 0.9996, 0.7166], ["O", 0.1753, 0.8272, 0.9617], ["N", 0.1953, 0.3303, 0.9586], ["O", 0.1521, 0.6092, 0.6709], ["O", 0.4844, 0.994, 0.627], ["O", 0.4982, 0.492, 0.9637], ["Al", 0.6386, 0.2495, 0.7051], ["O", 0.4636, 0.1477, 0.7044], ["In", 0.0501, 0.3563, 0.9373], ["O", 0.6933, 0.3654, 0.6282], ["In", 0.4367, 0.1242, 0.8258], ["Al", 0.8396, 0.5355, 0.7089], ["Al", 0.83, 0.3478, 0.6506], ["O", 0.1355, 0.7431, 0.7804], ["Al", 0.2508, 0.2758, 0.8481], ["O", 0.9814, 0.4941, 0.8714], ["N", 0.1532, 0.3372, 0.6297], ["O", 0.7073, 0.2093, 0.6747], ["Al", 0.2862, 0.1727, 0.7657], ["In", 0.8987, 0.3417, 0.7593], ["N", 0.9624, 0.0348, 0.7298], ["In", 0.7919, 0.7411, 0.8897], ["In", 0.7998, 0.079, 0.7124], ["O", 0.8514, 0.167, 0.9592], ["N", 0.6248, 0.9747, 0.9149], ["O", 0.337, 0.1759, 0.9621], ["In", 0.2462, 0.7842, 0.8217], ["O", 0.193, 0.9363, 0.6937], ["O", 0.3888, 0.2373, 0.8582], ["N", 0.9221, 0.847, 0.7993], ["Al", 0.2819, 0.8774, 0.7643], ["Al", 0.1132, 0.1946, 0.7137], ["O", 0.5208, 0.4926, 0.6285], ["O", 0.5346, 0.6033, 0.7324], ["In", 0.921, 0.0192, 0.774], ["Al", 0.6426, 0.647, 0.9497], ["Al", 0.9869, 0.6387, 0.8891], ["O", 0.2576, 0.061, 0.9044], ["O", 0.6503, 0.6396, 0.8552], ["Al", 0.8979, 0.3252, 0.8859], ["O", 0.805, 0.4575, 0.7758], ["Al", 0.5441, 0.6242, 0.7692], ["Al", 0.08, 0.4732, 0.7], ["O", 0.371, 0.5689, 0.7787], ["O", 0.3073, 0.6313, 0.6272], ["In", 0.1715, 0.9918, 0.9432], ["O", 0.9919, 0.9811, 0.9594], ["In", 0.7432, 0.1619, 0.8251], ["N", 0.1669, 0.8371, 0.6306], ["N", 0.615, 0.6721, 0.9134], ["Al", 0.1782, 0.6872, 0.9393], ["O", 0.7896, 0.6267, 0.9617], ["O", 0.8213, 0.6666, 0.6254], ["O", 0.1372, 0.1066, 0.7875], ["In", 0.6513, 0.0158, 0.651], ["Al", 0.9529, 0.1153, 0.8747], ["In", 0.6641, 0.1691, 0.9375], ["O", 0.6523, 0.4221, 0.7137], ["Al", 0.9933, 0.1899, 0.6503], ["Al", 0.1341, 0.4872, 0.6427], ["O", 0.9991, 0.0331, 0.6283], ["Al", 0.2382, 0.4903, 0.8061], ["O", 0.1327, 0.1725, 0.6771], ["O", 0.2487, 0.5695, 0.7177], ["In", 0.4423, 0.7494, 0.7152], ["In", 0.1978, 0.5379, 0.8739], ["In", 0.6022, 0.9583, 0.7725], ["O", 0.5597, 0.1731, 0.8966], ["In", 0.9254, 0.6782, 0.7738], ["Al", 0.5196, 0.8565, 0.9459], ["O", 0.258, 0.0136, 0.75], ["O", 0.1354, 0.7569, 0.9083], ["O", 0.7317, 0.2086, 0.7312], ["O", 0.962, 0.7558, 0.8668], ["O", 0.8882, 0.6884, 0.7305], ["O", 0.3521, 0.8644, 0.7324], ["Al", 0.6275, 0.3817, 0.7893], ["O", 0.9892, 0.4881, 0.6251], ["In", 0.3261, 0.8152, 0.6504]]}, "structure_after_r2scan": {"lattice_angstrom": [[9.567, 5.524, 0.0], [-9.567, 5.524, 0.0], [0.0, 0.0, 47.657]], "sites_fractional": [["Ga", 0.9961, 0.4976, 0.5862], ["Ga", 0.1663, 0.8341, 0.5906], ["Ga", 0.9998, 0.0064, 0.5888], ["Ga", 0.165, 0.3322, 0.59], ["Ga", 0.3303, 0.6614, 0.5878], ["Ga", 0.3315, 0.1643, 0.5901], ["Ga", 0.5026, 0.4981, 0.5886], ["Ga", 0.6626, 0.8328, 0.5884], ["Ga", 0.4962, 0.9985, 0.5889], ["Ga", 0.6669, 0.3335, 0.59], ["Ga", 0.8311, 0.6666, 0.5866], ["Ga", 0.8338, 0.1702, 0.5891], ["N", 0.1652, 0.6672, 0.5754], ["N", 0.3303, 0.9996, 0.5757], ["N", 0.1679, 0.1681, 0.5755], ["N", 0.3347, 0.4968, 0.5756], ["N", 0.4947, 0.8307, 0.575], ["N", 0.499, 0.3298, 0.5761], ["N", 0.6641, 0.6661, 0.5746], ["N", 0.8317, 0.0022, 0.5755], ["N", 0.6653, 0.1667, 0.5761], ["N", 0.8309, 0.4997, 0.5743], ["N", 0.0001, 0.837, 0.5763], ["N", 0.0001, 0.3325, 0.5745], ["Ga", 0.1669, 0.6676, 0.5344], ["Ga", 0.3328, 0.0001, 0.5347], ["Ga", 0.1672, 0.1672, 0.5346], ["Ga", 0.3334, 0.4991, 0.5345], ["Ga", 0.4993, 0.8332, 0.5343], ["Ga", 0.4998, 0.3324, 0.5348], ["Ga", 0.6659, 0.6666, 0.534], ["Ga", 0.8333, 0.0006, 0.5345], ["Ga", 0.6666, 0.1669, 0.5348], ["Ga", 0.8325, 0.4995, 0.5338], ["Ga", 0.0008, 0.8345, 0.5347], ["Ga", 0.0002, 0.3326, 0.534], ["N", 0.0, 0.5, 0.5208], ["N", 0.1667, 0.8333, 0.5208], ["N", 0.0, 0.0, 0.5208], ["N", 0.1667, 0.3333, 0.5208], ["N", 0.3333, 0.6667, 0.5208], ["N", 0.3333, 0.1667, 0.5208], ["N", 0.5, 0.5, 0.5208], ["N", 0.6667, 0.8333, 0.5208], ["N", 0.5, 0.0, 0.5208], ["N", 0.6667, 0.3333, 0.5208], ["N", 0.8333, 0.6667, 0.5208], ["N", 0.8333, 0.1667, 0.5208], ["Ga", 0.0, 0.5, 0.4797], ["Ga", 0.1667, 0.8333, 0.4797], ["Ga", 0.0, 0.0, 0.4797], ["Ga", 0.1667, 0.3333, 0.4797], ["Ga", 0.3333, 0.6667, 0.4797], ["Ga", 0.3333, 0.1667, 0.4797], ["Ga", 0.5, 0.5, 0.4797], ["Ga", 0.6667, 0.8333, 0.4797], ["Ga", 0.5, 0.0, 0.4797], ["Ga", 0.6667, 0.3333, 0.4797], ["Ga", 0.8333, 0.6667, 0.4797], ["Ga", 0.8333, 0.1667, 0.4797], ["N", 0.1667, 0.6667, 0.4663], ["N", 0.3333, 1.0, 0.4663], ["N", 0.1667, 0.1667, 0.4663], ["N", 0.3333, 0.5, 0.4663], ["N", 0.5, 0.8333, 0.4663], ["N", 0.5, 0.3333, 0.4663], ["N", 0.6667, 0.6667, 0.4663], ["N", 0.8333, 1.0, 0.4663], ["N", 0.6667, 0.1667, 0.4663], ["N", 0.8333, 0.5, 0.4663], ["N", 0.0, 0.8333, 0.4663], ["N", 1.0, 0.3333, 0.4663], ["Ga", 0.1667, 0.6667, 0.4252], ["Ga", 0.3333, 1.0, 0.4252], ["Ga", 0.1667, 0.1667, 0.4252], ["Ga", 0.3333, 0.5, 0.4252], ["Ga", 0.5, 0.8333, 0.4252], ["Ga", 0.5, 0.3333, 0.4252], ["Ga", 0.6667, 0.6667, 0.4252], ["Ga", 0.8333, 1.0, 0.4252], ["Ga", 0.6667, 0.1667, 0.4252], ["Ga", 0.8333, 0.5, 0.4252], ["Ga", 0.0, 0.8333, 0.4252], ["Ga", 1.0, 0.3333, 0.4252], ["N", 0.0, 0.5, 0.4118], ["N", 0.1667, 0.8333, 0.4118], ["N", 0.0, 0.0, 0.4118], ["N", 0.1667, 0.3333, 0.4118], ["N", 0.3333, 0.6667, 0.4118], ["N", 0.3333, 0.1667, 0.4118], ["N", 0.5, 0.5, 0.4118], ["N", 0.6667, 0.8333, 0.4118], ["N", 0.5, 0.0, 0.4118], ["N", 0.6667, 0.3333, 0.4118], ["N", 0.8333, 0.6667, 0.4118], ["N", 0.8333, 0.1667, 0.4118], ["Ga", 0.0, 0.5, 0.3708], ["Ga", 0.1667, 0.8333, 0.3708], ["Ga", 0.0, 0.0, 0.3708], ["Ga", 0.1667, 0.3333, 0.3708], ["Ga", 0.3333, 0.6667, 0.3708], ["Ga", 0.3333, 0.1667, 0.3708], ["Ga", 0.5, 0.5, 0.3708], ["Ga", 0.6667, 0.8333, 0.3708], ["Ga", 0.5, 0.0, 0.3708], ["Ga", 0.6667, 0.3333, 0.3708], ["Ga", 0.8333, 0.6667, 0.3708], ["Ga", 0.8333, 0.1667, 0.3708], ["N", 0.1667, 0.6667, 0.3573], ["N", 0.3333, 1.0, 0.3573], ["N", 0.1667, 0.1667, 0.3573], ["N", 0.3333, 0.5, 0.3573], ["N", 0.5, 0.8333, 0.3573], ["N", 0.5, 0.3333, 0.3573], ["N", 0.6667, 0.6667, 0.3573], ["N", 0.8333, 1.0, 0.3573], ["N", 0.6667, 0.1667, 0.3573], ["N", 0.8333, 0.5, 0.3573], ["N", 0.0, 0.8333, 0.3573], ["N", 1.0, 0.3333, 0.3573], ["H", 0.3333, 1.0, 0.3359], ["H", 0.1667, 0.1667, 0.3359], ["H", 0.3333, 0.5, 0.3359], ["H", 0.5, 0.8333, 0.3359], ["H", 0.6667, 0.6667, 0.3359], ["H", 0.6667, 0.1667, 0.3359], ["H", 0.8333, 0.5, 0.3359], ["H", 0.0, 0.8333, 0.3359], ["H", 1.0, 0.3333, 0.3359], ["Ga", 0.0028, 0.5052, 0.9993], ["Ga", 0.1678, 0.831, 0.9999], ["Ga", 0.9992, 0.9996, 0.9993], ["Ga", 0.1717, 0.3332, 0.9975], ["Ga", 0.3371, 0.6724, 0.9978], ["Ga", 0.3346, 0.167, 0.0017], ["Ga", 0.4996, 0.5, 0.0031], ["Ga", 0.6664, 0.8333, 0.0011], ["Ga", 0.5018, 0.0017, 0.0017], ["Ga", 0.6698, 0.3356, 0.9998], ["Ga", 0.8316, 0.6647, 0.9998], ["Ga", 0.8369, 0.1669, 0.999], ["N", 0.1699, 0.6669, 0.0129], ["N", 0.3328, 0.9991, 0.0136], ["N", 0.1658, 0.1649, 0.0137], ["N", 0.3335, 0.5048, 0.0131], ["N", 0.4993, 0.8334, 0.0142], ["N", 0.5029, 0.333, 0.0141], ["N", 0.6683, 0.6667, 0.0146], ["N", 0.8351, 0.0012, 0.0134], ["N", 0.6714, 0.1698, 0.0133], ["N", 0.8365, 0.5014, 0.0135], ["N", 0.0, 0.8318, 0.0125], ["N", 0.0035, 0.3368, 0.0115], ["Ga", 0.1676, 0.6665, 0.0541], ["Ga", 0.333, 0.9997, 0.0546], ["Ga", 0.166, 0.1666, 0.0543], ["Ga", 0.3323, 0.501, 0.0541], ["Ga", 0.4993, 0.8324, 0.0546], ["Ga", 0.5008, 0.333, 0.0549], ["Ga", 0.6674, 0.667, 0.055], ["Ga", 0.8339, 0.0005, 0.0543], ["Ga", 0.668, 0.1674, 0.0543], ["Ga", 0.834, 0.5003, 0.0543], ["Ga", 0.9999, 0.8333, 0.0539], ["Ga", 0.0009, 0.334, 0.0534], ["N", 0.0, 0.5, 0.0679], ["N", 0.1667, 0.8333, 0.0679], ["N", 0.0, 0.0, 0.0679], ["N", 0.1667, 0.3333, 0.0679], ["N", 0.3333, 0.6667, 0.0679], ["N", 0.3333, 0.1667, 0.0679], ["N", 0.5, 0.5, 0.0679], ["N", 0.6667, 0.8333, 0.0679], ["N", 0.5, 0.0, 0.0679], ["N", 0.6667, 0.3333, 0.0679], ["N", 0.8333, 0.6667, 0.0679], ["N", 0.8333, 0.1667, 0.0679], ["Ga", 0.0, 0.5, 0.109], ["Ga", 0.1667, 0.8333, 0.109], ["Ga", 0.0, 0.0, 0.109], ["Ga", 0.1667, 0.3333, 0.109], ["Ga", 0.3333, 0.6667, 0.109], ["Ga", 0.3333, 0.1667, 0.109], ["Ga", 0.5, 0.5, 0.109], ["Ga", 0.6667, 0.8333, 0.109], ["Ga", 0.5, 0.0, 0.109], ["Ga", 0.6667, 0.3333, 0.109], ["Ga", 0.8333, 0.6667, 0.109], ["Ga", 0.8333, 0.1667, 0.109], ["N", 0.1667, 0.6667, 0.1224], ["N", 0.3333, 1.0, 0.1224], ["N", 0.1667, 0.1667, 0.1224], ["N", 0.3333, 0.5, 0.1224], ["N", 0.5, 0.8333, 0.1224], ["N", 0.5, 0.3333, 0.1224], ["N", 0.6667, 0.6667, 0.1224], ["N", 0.8333, 1.0, 0.1224], ["N", 0.6667, 0.1667, 0.1224], ["N", 0.8333, 0.5, 0.1224], ["N", 0.0, 0.8333, 0.1224], ["N", 1.0, 0.3333, 0.1224], ["Ga", 0.1667, 0.6667, 0.1635], ["Ga", 0.3333, 1.0, 0.1635], ["Ga", 0.1667, 0.1667, 0.1635], ["Ga", 0.3333, 0.5, 0.1635], ["Ga", 0.5, 0.8333, 0.1635], ["Ga", 0.5, 0.3333, 0.1635], ["Ga", 0.6667, 0.6667, 0.1635], ["Ga", 0.8333, 1.0, 0.1635], ["Ga", 0.6667, 0.1667, 0.1635], ["Ga", 0.8333, 0.5, 0.1635], ["Ga", 0.0, 0.8333, 0.1635], ["Ga", 1.0, 0.3333, 0.1635], ["N", 0.0, 0.5, 0.1769], ["N", 0.1667, 0.8333, 0.1769], ["N", 0.0, 0.0, 0.1769], ["N", 0.1667, 0.3333, 0.1769], ["N", 0.3333, 0.6667, 0.1769], ["N", 0.3333, 0.1667, 0.1769], ["N", 0.5, 0.5, 0.1769], ["N", 0.6667, 0.8333, 0.1769], ["N", 0.5, 0.0, 0.1769], ["N", 0.6667, 0.3333, 0.1769], ["N", 0.8333, 0.6667, 0.1769], ["N", 0.8333, 0.1667, 0.1769], ["Ga", 0.0, 0.5, 0.218], ["Ga", 0.1667, 0.8333, 0.218], ["Ga", 0.0, 0.0, 0.218], ["Ga", 0.1667, 0.3333, 0.218], ["Ga", 0.3333, 0.6667, 0.218], ["Ga", 0.3333, 0.1667, 0.218], ["Ga", 0.5, 0.5, 0.218], ["Ga", 0.6667, 0.8333, 0.218], ["Ga", 0.5, 0.0, 0.218], ["Ga", 0.6667, 0.3333, 0.218], ["Ga", 0.8333, 0.6667, 0.218], ["Ga", 0.8333, 0.1667, 0.218], ["N", 0.1667, 0.6667, 0.2314], ["N", 0.3333, 1.0, 0.2314], ["N", 0.1667, 0.1667, 0.2314], ["N", 0.3333, 0.5, 0.2314], ["N", 0.5, 0.8333, 0.2314], ["N", 0.5, 0.3333, 0.2314], ["N", 0.6667, 0.6667, 0.2314], ["N", 0.8333, 1.0, 0.2314], ["N", 0.6667, 0.1667, 0.2314], ["N", 0.8333, 0.5, 0.2314], ["N", 0.0, 0.8333, 0.2314], ["N", 1.0, 0.3333, 0.2314], ["H", 0.3333, 1.0, 0.2528], ["H", 0.1667, 0.1667, 0.2528], ["H", 0.3333, 0.5, 0.2528], ["H", 0.5, 0.8333, 0.2528], ["H", 0.6667, 0.6667, 0.2528], ["H", 0.6667, 0.1667, 0.2528], ["H", 0.8333, 0.5, 0.2528], ["H", 0.0, 0.8333, 0.2528], ["H", 1.0, 0.3333, 0.2528], ["N", 0.2289, 0.9517, 0.8319], ["O", 0.0483, 0.3036, 0.721], ["O", 0.0082, 0.5386, 0.9589], ["O", 0.5174, 0.001, 0.9636], ["In", 0.9873, 0.8723, 0.7127], ["Al", 0.3579, 0.3378, 0.9481], ["Al", 0.4216, 0.2022, 0.8946], ["Al", 0.6969, 0.5129, 0.6467], ["O", 0.2559, 0.2551, 0.739], ["O", 0.6469, 0.2765, 0.8181], ["N", 0.8324, 0.4993, 0.6712], ["Al", 0.6137, 0.0511, 0.8813], ["In", 0.1583, 0.0005, 0.6537], ["O", 0.5345, 0.0143, 0.8469], ["O", 0.4511, 0.2465, 0.784], ["In", 0.4869, 0.5137, 0.8868], ["In", 0.2343, 0.4312, 0.7487], ["Al", 0.0885, 0.9866, 0.8184], ["O", 0.9048, 0.9573, 0.8988], ["N", 0.648, 0.8101, 0.962], ["O", 0.342, 0.7193, 0.9579], ["O", 0.0937, 0.4164, 0.7805], ["O", 0.6341, 0.7825, 0.7863], ["N", 0.258, 0.611, 0.834], ["O", 0.2494, 0.3451, 0.8188], ["In", 0.9988, 0.6644, 0.6513], ["O", 0.0237, 0.2619, 0.8961], ["O", 0.6972, 0.3444, 0.961], ["N", 0.8076, 0.1201, 0.7855], ["O", 0.9586, 0.8282, 0.6709], ["Al", 0.8336, 0.4958, 0.9429], ["O", 0.2864, 0.4058, 0.8741], ["N", 0.6514, 0.8328, 0.6276], ["O", 0.6287, 0.9, 0.7327], ["O", 0.8407, 0.5749, 0.9102], ["O", 0.8534, 0.3442, 0.9201], ["In", 0.8209, 0.8465, 0.647], ["O", 0.3195, 0.1622, 0.6297], ["O", 0.6625, 0.6167, 0.6745], ["In", 0.3182, 0.3263, 0.65], ["O", 0.8402, 0.1895, 0.6286], ["In", 0.1363, 0.9402, 0.8731], ["Al", 0.5594, 0.5092, 0.7038], ["N", 0.0777, 0.0861, 0.8512], ["N", 0.4882, 0.8187, 0.6745], ["O", 0.8436, 0.0392, 0.672], ["O", 0.6323, 0.5401, 0.789], ["In", 0.8109, 0.973, 0.9369], ["O", 0.9977, 0.3467, 0.6689], ["O", 0.9552, 0.4778, 0.7227], ["N", 0.804, 0.1467, 0.8665], ["O", 0.4016, 0.4481, 0.6846], ["O", 0.4188, 0.9223, 0.7897], ["In", 0.7257, 0.7176, 0.8181], ["O", 0.4306, 0.3383, 0.9148], ["In", 0.5026, 0.6548, 0.6521], ["O", 0.1807, 0.5482, 0.917], ["Al", 0.329, 0.995, 0.7172], ["O", 0.1691, 0.8248, 0.9607], ["N", 0.1959, 0.3305, 0.9589], ["O", 0.1513, 0.604, 0.6713], ["O", 0.4842, 0.9895, 0.6271], ["O", 0.4982, 0.4905, 0.964], ["Al", 0.6377, 0.2417, 0.7052], ["O", 0.4629, 0.1385, 0.7039], ["In", 0.0477, 0.3513, 0.9379], ["O", 0.6932, 0.3621, 0.6284], ["In", 0.4388, 0.124, 0.8273], ["Al", 0.8389, 0.5284, 0.7094], ["Al", 0.8287, 0.3421, 0.6508], ["O", 0.1383, 0.739, 0.7814], ["Al", 0.2466, 0.2677, 0.8497], ["O", 0.9809, 0.4829, 0.8711], ["N", 0.1516, 0.3334, 0.6297], ["O", 0.7067, 0.2037, 0.6748], ["Al", 0.288, 0.1676, 0.767], ["In", 0.8986, 0.3341, 0.7595], ["N", 0.9598, 0.0283, 0.7305], ["In", 0.7919, 0.7326, 0.8899], ["In", 0.7984, 0.0712, 0.7129], ["O", 0.849, 0.1629, 0.9595], ["N", 0.6229, 0.9703, 0.9152], ["O", 0.3375, 0.1762, 0.9626], ["In", 0.2624, 0.7869, 0.8224], ["O", 0.1875, 0.938, 0.6953], ["O", 0.39, 0.2364, 0.8591], ["N", 0.9245, 0.8396, 0.7999], ["Al", 0.2833, 0.8706, 0.7646], ["Al", 0.1122, 0.1876, 0.7144], ["O", 0.5194, 0.4896, 0.6286], ["O", 0.5343, 0.5947, 0.733], ["In", 0.9259, 0.0134, 0.775], ["Al", 0.6417, 0.6445, 0.9497], ["Al", 0.9841, 0.6279, 0.8882], ["O", 0.2614, 0.055, 0.9052], ["O", 0.6483, 0.6358, 0.8554], ["Al", 0.8986, 0.3149, 0.8863], ["O", 0.806, 0.45, 0.7761], ["Al", 0.5449, 0.6147, 0.7698], ["Al", 0.0792, 0.4665, 0.7002], ["O", 0.3718, 0.5566, 0.7797], ["O", 0.3056, 0.6279, 0.6272], ["In", 0.1702, 0.996, 0.9439], ["O", 0.9901, 0.9824, 0.9599], ["In", 0.7446, 0.1561, 0.8255], ["N", 0.1659, 0.8338, 0.6311], ["N", 0.6151, 0.6669, 0.9133], ["Al", 0.1759, 0.685, 0.9387], ["O", 0.7901, 0.626, 0.9615], ["O", 0.8198, 0.6615, 0.6256], ["O", 0.1398, 0.0973, 0.7889], ["In", 0.6507, 0.0102, 0.6511], ["Al", 0.9524, 0.1033, 0.8758], ["In", 0.6642, 0.1664, 0.9376], ["O", 0.6512, 0.414, 0.7139], ["Al", 0.992, 0.1852, 0.6506], ["Al", 0.1329, 0.4831, 0.6429], ["O", 0.9985, 0.0301, 0.6284], ["Al", 0.2359, 0.4832, 0.8067], ["O", 0.1305, 0.1683, 0.6775], ["O", 0.2487, 0.5619, 0.7178], ["In", 0.4394, 0.7437, 0.715], ["In", 0.2002, 0.5371, 0.8744], ["In", 0.6061, 0.9509, 0.7729], ["O", 0.562, 0.1715, 0.8962], ["In", 0.9285, 0.6709, 0.7748], ["Al", 0.5167, 0.855, 0.9461], ["O", 0.2642, 0.0112, 0.7513], ["O", 0.1366, 0.7503, 0.9062], ["O", 0.7308, 0.2015, 0.7315], ["O", 0.9594, 0.7458, 0.8662], ["O", 0.8872, 0.6801, 0.7314], ["O", 0.3459, 0.8555, 0.7319], ["Al", 0.6305, 0.3762, 0.7901], ["O", 0.9888, 0.4846, 0.6252], ["In", 0.3256, 0.8109, 0.6505]]}, "definitions": "The barrier for holes is the channel's valence edge less the insulator's, and that for electrons is the insulator's conduction edge less the channel's. By our own rule, the glass's valence edge passes over one filled level for every 20 anions, which in oxides usually puts it 0.2 to 0.7 eV under the highest, and with nitrogen can put it further. Its conduction edge passes over up to as many empty levels that are spread over fewer than ten atoms.", "run_times": ["r²SCAN and HSE06 on the channel's crystal (4 atoms): 11 s on 16 vCPUs (Intel Xeon).", "melt, quench and vibrations of the glass with PET-MAD, 6 runs (123 atoms): 1,478 to 2,687 s each on 4 vCPUs (AMD EPYC, Intel Xeon).", "r²SCAN relaxation of the glass in the DFT code, 6 runs (123 atoms): 149 to 577 s each on 16 vCPUs (Intel Xeon).", "levels of the glass in the DFT code, once with HSE06 and twice with dielectric-dependent PBE0, 6 runs (123 atoms): 332 to 1,679 s each on 16 vCPUs (Intel Xeon).", "melt and quench of the insulator on the channel with PET-MAD, 10 runs (304 atoms): 1,316 to 3,670 s each on 16 vCPUs (AMD EPYC).", "r²SCAN relaxation of the stack in the DFT code, 10 runs (394 atoms): 278 to 1,284 s each on 16 vCPUs (Intel Xeon)."]}